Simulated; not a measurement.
{"molecule": "SCl2", "what": "The cross section and rate for the ionisation of sulfur dichloride by electrons, with its polarisability, in the gas", "formula": "Cl2S", "about": "Each species is calculated as one molecule in vacuum, in its lowest form found. Molecules are chosen to fill series, and some have never been made.", "series": ["The ions of MCl2, in the gas", "The ions of SX2, in the gas", "The ions of SOₙCl2, in the gas", "The ions of SF₂₋ₙClₙ, in the gas", "The ions of SClₙ, in the gas"], "method": {"structure": "The lowest form found of the neutral, a singlet, from starts that the learned potential OrbMol-v2 proposed. It was relaxed in ωB97X-D3(BJ), in PySCF.", "cross_section": "The binary-encounter-Bethe (BEB) model of Kim and Rudd (Phys. Rev. A 50, 3954), a formula with no fitted constant, on the binding and kinetic energies of Hartree–Fock orbitals from PySCF 2.15.1. Those are in def2-TZVP. The level with the largest share (94%) of the orbital that ωB97X-D3(BJ)'s ion lacks is moved to ωB97M-V's vertical ionisation energy, as is any that lies above that, and the others keep Hartree–Fock's energies, which are often too deep. The rates depend strongly on those levels, so they're rougher than the peak. It's the total over all the ions that a collision gives, but leaves out excitation followed by autoionisation. Orbitals of like energies are listed together. Atoms beyond Ne have that basis uncontracted, and SBKJC core potentials, after Huo and Kim (Chem. Phys. Lett. 319, 576). Ionisation from those cores is left out.", "on_G₀W₀'s_levels": "The same sum, on ωB97X-D3(BJ)'s orbitals in that basis, with their binding energies from PySCF's G₀W₀ (density-fitted, by analytic continuation), and with no level moved. Each estimates a band of the photoelectron spectrum, without spin–orbit coupling, though beyond about 20 eV a real band often breaks up into satellites. Levels that DFT puts deeper than 40 eV only keep DFT's energies, and are marked so. A level's make-up is Löwdin's, in the free atoms' orbitals.", "dipole_and_polarisability": "ωB97M-V without its VV10 term, in PySCF, with all electrons in x2c-TZVPPall and diffuse functions. The polarisability is the electronic part alone, from the dipole in small static fields."}, "checks_against_measurements": ["On 13 measured peak cross sections of main-group molecules (etchants, CO2 and halides of Si, Ga, Ge and Sn), BEB on Hartree–Fock's levels is off by a mean of 1.54 Å² (20.6%), and it misses the limits that were set beforehand (20% in values, 50% in their differences, and 85% of those with the right sign). Its mean signed error is -9.8%, and its largest is 3.71 Å². Its differences between related molecules are 38% off, and 10 of the 11 that are clearly not zero have the right sign. On those 13, BEB on G₀W₀'s levels is off by 22.7%, and misses the limits too. On 7 more (alcohols, oxides of nitrogen and C2H2), which are too few to judge, the two are off by 12.5% and 20.6%, or 16.1% and 19.5% with a rough value for SiMe4.", "The rates, and the cross sections away from the peak, aren't checked.", "On 240 measured photoelectron bands up to 20 eV, of 50 small closed-shell molecules with no metal (matched in order), G₀W₀ is off by a mean of 0.24 eV (1.6%) and at most 1.0 eV, which passes the limit of 3% that was set beforehand. On 58 measured first bands of closed shells, many with heavy atoms, G₀W₀ is off by a mean of 0.15 eV (1.3%) and at most 0.5 eV, which passes the limit of 3% that was set beforehand. Radicals' aren't checked.", "On 16 measured polarisabilities (of hydrides, halides, three metallocenes and OsO4), ωB97M-V is off by a mean of 0.31 Å³ (3.6%), which passes the limit of 6% that was set beforehand, as do its trends. It had no case like this one, so this counts as unchecked."], "vertical_ionisation_energy_eV": {"ωB97M-V": 9.56, "PBE0-D3(BJ)": 9.44, "r²SCAN-D4": 9.28, "B2GP-PLYP-D3(BJ)": 9.49, "CCSD(T)": 9.59}, "Hartree–Fock_orbitals_[binding_eV,kinetic_eV,electrons]": [[10.1, 24.5, 2, "moved to the ionisation energy"], [12.9, 24.8, 4], [13.5, 24.0, 2], [15.4, 19.6, 2], [15.7, 20.1, 2], [16.7, 22.9, 2], [24.3, 16.7, 2], [30.5, 15.2, 2], [32.7, 11.9, 2]], "BEB_cross_section_Å²": {"10 eV": 0.0739, "12 eV": 0.426, "15 eV": 1.34, "20 eV": 3.61, "30 eV": 6.67, "50 eV": 9.08, "70 eV": 9.47, "100 eV": 9.06, "200 eV": 6.97, "500 eV": 3.97, "1000 eV": 2.38}, "its_peak": {"eV": 69, "Å²": 9.47}, "BEB_rate_coefficient_for_Maxwellian_electrons_m³_per_s": {"kT = 2 eV": {"value": 2.4e-16, "with_the_methods'_highest_and_lowest_ionisation_energies": [2.4e-16, 2.8e-16]}, "kT = 3 eV": {"value": 2e-15, "with_the_methods'_highest_and_lowest_ionisation_energies": [1.9e-15, 2.1e-15]}, "kT = 5 eV": {"value": 1.3e-14, "with_the_methods'_highest_and_lowest_ionisation_energies": [1.3e-14, 1.3e-14]}, "kT = 10 eV": {"value": 6.7e-14, "with_the_methods'_highest_and_lowest_ionisation_energies": [6.7e-14, 6.9e-14]}}, "on_G₀W₀'s_levels": {"G₀W₀_levels_[binding_eV,kinetic_eV,electrons,make-up]": [[9.6, 24.8, 2, "61% S 3p, 38% Cl 3p"], [12.3, 25.0, 4, "88% Cl 3p"], [12.7, 24.1, 2, "99% Cl 3p"], [14.3, 19.5, 2, "61% Cl 3p, 38% S 3p"], [14.9, 20.1, 2, "55% Cl 3p, 35% S 3p"], [15.9, 23.0, 2, "63% Cl 3p, 27% S 3p"], [21.5, 17.0, 2, "45% S 3s, 36% Cl 3s"], [26.2, 15.3, 2, "87% Cl 3s"], [28.0, 12.0, 2, "57% Cl 3s, 31% S 3s"]], "BEB_cross_section_Å²": {"10 eV": 0.0586, "12 eV": 0.401, "15 eV": 1.6, "20 eV": 4.16, "30 eV": 7.52, "50 eV": 10.1, "70 eV": 10.4, "100 eV": 9.89, "200 eV": 7.54, "500 eV": 4.27, "1000 eV": 2.54}, "its_peak": {"eV": 67, "Å²": 10.4}, "BEB_rate_coefficient_for_Maxwellian_electrons_m³_per_s": {"kT = 2 eV": 2.7e-16, "kT = 3 eV": 2.2e-15, "kT = 5 eV": 1.5e-14, "kT = 10 eV": 7.6e-14}, "agreement": "Its first level, at 9.64 eV, is 1% above ωB97M-V's vertical ionisation energy. Its peak is 10% above that on Hartree–Fock's levels, and its rate at kT = 3 eV is 14% above theirs."}, "in_ωB97M-V": {"dipole_moment_D": 0.41, "mean_polarisability_Å³": 7.68}, "atoms_in_ωB97X-D3(BJ)_Å": "S 0.000 0.000 0.000; Cl -0.218 0.333 1.967; Cl 1.544 -1.281 -0.061", "run_times": ["ωB97X-D3(BJ) relaxations of a neutral species, with its vibrations, and its single points in four functionals and with spin–orbit coupling, and its ions at that structure, its Hartree–Fock orbitals and its dipole in small fields, in PySCF (3 atoms): 84 s on 4 vCPUs (AMD EPYC).", "ωB97X-D3(BJ) single points of a neutral and its cation, with the neutral's Hartree–Fock orbitals and G0W0 levels, in PySCF (3 atoms): 21 s on 4 vCPUs (AMD EPYC)."]}